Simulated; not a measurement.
{"formula": "W3Mo", "space_group": "Immm", "property": "surface energy and work function", "of": {"face": "(0 0 1)", "terminations": ["2 W, with WMo at 2.24 Å beneath it as cut", "WMo, with 2 W at 2.24 Å beneath it as cut"]}, "method": {"name": "r²SCAN on a slab", "program": "dft", "known_error": "In our r²SCAN tests, work functions were 0.2 eV too low on average and up to 0.7 (37 faces of 16 crystals), and five elements' mean surface energies within 21% of measurement; compounds' are untested."}, "notes": ["The surface stress is rough: in our test on one face of a metal, it went from 0.8 to 1.9 N/m with the mesh and the thickness.", "The cut breaks 28.2 W–Mo (2.74 to 3.17 Å) and 28.2 W–W (2.74 to 3.16 Å) bonds per nm², for the two new faces together.", "The slab's two sides differ, so its energy and stress are their means, and any pair of numbers is in the order of the terminations.", "The slab is bare and stoichiometric. A learned potential (PET-OMat) chose its cut and starting positions, from which r²SCAN relaxed it, with its middle held. A reconstruction may have been missed, and no other thickness was tried.", "The values leave out spin–orbit coupling."], "structure": {"cell": {"a": 3.164, "b": 4.476, "c": 8.95}, "sites": [["W", "2a", 0, 0, 0], ["W", "4j", 0.5, 0, 0.2501], ["Mo", "2c", 0.5, 0.5, 0]], "relaxed_in": "r²SCAN", "starting_structure": "a calculated one from the Alexandria database", "slab": {"atoms": 12, "thickness_A": 13.4, "surface_cell": {"a": 3.16, "b": 4.48, "gamma": 90.0}}}, "values": {"mean_surface_energy_J_per_m2": 3.4, "work_function_eV": [4.88, 4.7], "mean_tensile_surface_stress_averaged_over_directions_N_per_m": 4.0, "outer_atoms_move_out_from_slab_middle_A": [{"W": -0.08}, {"W": -0.11, "Mo": -0.07}]}, "ground_state": {"method": "r²SCAN", "program": "dft", "energy_above_hull_meV_per_atom": 2, "magnetic_order": "none"}, "run_times": {"this_property": ["The learned potential PET-OMat, first guess at the structure, which DFT may not use (4 atoms): 10 s on 4 vCPUs (Intel Xeon).", "The learned potential PET-OMat, screening and relaxations of candidate slabs, 4 runs (at most 112 atoms): from 25 s (1 face) to 84 s (13 faces) on 16 vCPUs (AMD EPYC), summing to 2.7 min.", "r²SCAN relaxation in a fixed cell, 6 runs (cell with vacuum): from 16 s (12 atoms, 108 k-points, 4 steps) to 70 s (16 atoms, 84 k-points, 5 steps) on 16 vCPUs, summing to 4.1 min.", "r²SCAN single point, 8 runs: from 10 s (12 atoms, 234 k-points, cell with vacuum) to 1.7 min (40 atoms, 77 k-points, cell with vacuum) on 16 vCPUs, summing to 7.4 min.", "r²SCAN single point, 3 runs (4 atoms): from 32 s (3,718 k-points) to 87 s (3,510 k-points) on 4 vCPUs (Intel Xeon), summing to 2.8 min.", "Together these used 4.0 vCPU-hours.", "These runs were for 6 cuts of its faces together."]}}